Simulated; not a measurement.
{"formula": "SrAlRuO6", "space_group": "P312", "property": "orbital make-up of the electronic states", "method": {"name": "r²SCAN, with Löwdin's projections of the states", "program": "our DFT code", "known_error": "In our tests on 61 crystals, our DFT code and VASP agreed within 0.05 eV on a centre and 1 point on a share nine times in ten, but another choice of orbitals often changes a share by 10 to 60% of itself, and typically moves a centre by 0.1 eV, or by 0.3 for an early metal's d and 0.7 for a metal's p."}, "notes": ["Our DFT code projects the states on free atoms' orbitals, made orthogonal by Löwdin's method, and our own script averages over energy, so counts and shares are approximate.", "A shell's centre is the mean energy of the middle 80% of its filled states, over all its element's atoms, and its marks are the means around their 10% and 90% points. Its count includes its share of the bonds, so a formally empty shell has one too.", "What a shell has below the lowest energy that is counted, as in the 2s bands of N, O and F, is left out, so its count can be short.", "Energies are from the valence-band top, and states are counted down to −12 eV. A shell may have gaps between its marks, so its centre is a mean and needn't be a level. Weight in a distant band can pull a mark far out, and the centre too.", "The shares of the highest filled and the lowest empty state are means over any states that are degenerate with them. Those within 0.3 eV can differ, since a flatter band nearby can outweigh that state.", "The rest of the states lies in shells that aren't named, such as most elements' outer s, or in no orbital, as between the atoms. Most metals' empty p shells aren't projected on, so their neighbours' counts and shares take in part of that weight.", "The empty d shell of Sr is projected on for the shares, and not for the counts.", "The d shell of Sr is wide enough to take in part of the neighbours' states, so its weight in the filled states can be too high.", "The remaining notes are on the crystal's structure and ground state.", "r²SCAN can choose the wrong magnetic order, or give one to a crystal that really has none."], "caution": "The crystal's structure or ground state is in some doubt; see the notes after the results.", "structure": {"cell": {"a": 5.021, "c": 5.351}, "sites": [["Sr", "1a", 0, 0, 0], ["Al", "1d", "1/3", "2/3", 0.5], ["Ru", "1f", "2/3", "1/3", 0.5], ["O", "6l", -0.001, 0.3904, 0.6988]], "relaxed_in": "r²SCAN", "starting_structure": "a calculated one from the Alexandria database"}, "values": {"filled_shells": {"Al 3p": {"electrons_per_atom": 0.6, "centre_eV": -4.39, "lower_mark_eV": -6.6, "upper_mark_eV": -1.9}, "Ru 4d": {"electrons_per_atom": 5.2, "centre_eV": -5.54, "lower_mark_eV": -6.6, "upper_mark_eV": -1.7}, "O 2p": {"electrons_per_atom": 4.9, "centre_eV": -2.89, "lower_mark_eV": -6.1, "upper_mark_eV": -1.2}}, "shares_within_0.3_eV_of_the_valence_band_top_percent": {"O 2p": 57, "Ru 4d": 38, "Sr 4d": 2, "Al 3p": 1, "the rest": 3}, "shares_within_0.3_eV_of_the_conduction_band_bottom_percent": {"O 2p": 51, "Ru 4d": 42, "Sr 4d": 2, "Al 3p": 1, "the rest": 4}, "shares_of_the_highest_filled_state_percent": {"O 2p": 62, "Ru 4d": 34, "Sr 4d": 2, "Al 3p": 1, "the rest": 2}, "shares_of_the_lowest_empty_state_percent": {"Ru 4d": 47, "O 2p": 45, "Sr 4d": 1, "the rest": 7}}, "ground_state": {"method": "r²SCAN", "program": "our DFT code", "energy_above_hull_meV_per_atom": 114, "magnetic_order": "antiferromagnetic"}, "notes_on_the_results": {"notes": ["The remaining notes are on the crystal's structure and ground state.", "Without a U, the gap in r²SCAN of a compound with moments on an open d shell can be several times too narrow.", "The ground state leaves out spin–orbit coupling, which is strong on Ru, and can change or remove the moments, and with them the order and any gap."]}, "run_times": {"this_property": ["Our DFT code, r²SCAN single point with density of states, 2 runs (18 atoms, 147 k-points, 1,014-point k-mesh for the density of states, spin-polarised): 37 to 38 s each on 16 vCPUs (AMD EPYC).", "Of these, the runs added for the analysis of the shells (methods run: r²SCAN) used 9.9 vCPU-minutes.", "Of these, the runs added for the analysis of the band edges (methods run: r²SCAN) used 10 vCPU-minutes.", "A calculation may also rest on runs that weren't added for it."]}}